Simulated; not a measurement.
{"formula": "CdZnTeSe", "space_group": "Cc", "property": "Seebeck coefficient against doping and temperature", "of": {"carriers": "holes"}, "method": {"name": "Boltzmann equation at a constant relaxation time, on HSE06's bands with spin–orbit coupling, as our own script fitted them to its levels and r²SCAN's", "program": "The DFT code and BoltzTraP2 26.3.1", "known_error": "In our only tests with gaps over 1 eV in r²SCAN, on three oxides and TiCoSb, whose gaps reach 2.2 eV, it fell short of all 14 measured coefficients, typically by a third."}, "notes": ["BoltzTraP2 interpolated the bands from 234 k-points that symmetry leaves distinct, and misses further points near the edges by about 1 meV.", "Each mass is that of one parabolic band with as many holes and the same conductivity or Seebeck coefficient.", "The values without an axis are for grains of all orientations side by side. In so low a symmetry the axes are the conductivity's principal ones, which are found anew at each doping and temperature.", "While one sign of carrier conducts, the coefficient depends on how the relaxation time changes with energy, and not on its length. The second set of values has scattering in proportion to the density of states, which in doped crystals missed measurements by more, nearly always falling short, and sometimes had the wrong sign.", "Doping only moves the Fermi level in the static crystal's bands, which is crude at 10²¹ per cm³. Phonon drag and polarons are left out, and whether the crystal can be so doped or so heated isn't calculated.", "The remaining notes are on the crystal's structure and ground state.", "The gap in r²SCAN+rVV10 is typically 20 to 30% too narrow, by our tests.", "With spin–orbit coupling a gap in r²SCAN+rVV10 is usually too narrow, so it needn't be nearer the real one than the gap without."], "caution": "Some of these results are doubtful; see the notes after them.", "structure": {"cell": {"a": 8.637, "b": 8.634, "c": 7.363, "beta": 125.16}, "sites": [["Cd", "4a", 0, 0.1352, 0], ["Zn", "4a", 0.023, 0.3875, 0.4997], ["Te", "4a", 0.1517, 0.1377, 0.7501], ["Se", "4a", 0.1255, 0.3885, 0.2497]], "relaxed_in": "r²SCAN+rVV10", "starting_structure": "a calculated one from the Open Quantum Materials Database"}, "values": {"net_doping_per_cm3": [1e+18, 1e+19, 1e+20, 1e+21], "seebeck_coefficient_microvolt_per_K": {"300 K": [413, 232, 111, 36], "600 K": [555, 361, 190, 71], "900 K": [631, 434, 248, 102]}, "seebeck_coefficient_with_scattering_by_density_of_states_microvolt_per_K": {"300 K": [309, 133, 47, 11], "600 K": [442, 251, 103, 25], "900 K": [523, 328, 154, 41]}, "seebeck_coefficient_by_axis_microvolt_per_K": {"best conducting": {"300 K": [393, 211, 94, 35], "600 K": [530, 336, 172, 69], "900 K": [611, 414, 232, 100]}, "second": {"300 K": [434, 253, 121, 35], "600 K": [572, 377, 199, 69], "900 K": [640, 442, 253, 98]}, "third": {"300 K": [452, 270, 132, 39], "600 K": [589, 393, 211, 77], "900 K": [655, 458, 267, 107]}}, "conductivity_over_relaxation_time_1e18_per_ohm_m_s": {"300 K": [0.058, 0.53, 4.2, 33], "600 K": [0.045, 0.44, 4.0, 32], "900 K": [0.039, 0.39, 3.7, 31]}, "conductivity_over_relaxation_time_by_axis_1e18_per_ohm_m_s": {"best conducting": {"300 K": [0.1, 0.92, 5.9, 37], "600 K": [0.065, 0.63, 5.3, 36], "900 K": [0.052, 0.51, 4.7, 35]}, "second": {"300 K": [0.042, 0.41, 3.9, 32], "600 K": [0.038, 0.38, 3.7, 31], "900 K": [0.036, 0.36, 3.5, 29]}, "third": {"300 K": [0.028, 0.28, 3.0, 30], "600 K": [0.03, 0.3, 3.1, 29], "900 K": [0.03, 0.3, 3.0, 28]}}, "undoped_seebeck_coefficient_microvolt_per_K": {"900 K": -623}, "undoped_seebeck_coefficient_with_scattering_by_density_of_states_microvolt_per_K": {"900 K": -900}, "undoped_seebeck_coefficient_by_axis_microvolt_per_K": {"best conducting": {"900 K": -539}, "second": {"900 K": -648}, "third": {"900 K": -693}}, "undoped_conductivity_over_relaxation_time_1e18_per_ohm_m_s": {"900 K": 0.00018}, "undoped_conductivity_over_relaxation_time_by_axis_1e18_per_ohm_m_s": {"best conducting": {"900 K": 0.00019}, "second": {"900 K": 0.00017}, "third": {"900 K": 0.00017}}, "undoped_carriers_of_each_sign_per_cm3": {"900 K": 740000000000000.0}, "fermi_level_below_the_valence_band_top_eV": {"300 K": [-0.05, 0.01, 0.11, 0.35], "600 K": [-0.19, -0.06, 0.08, 0.34], "900 K": [-0.35, -0.17, 0.03, 0.32]}, "conductivity_mass_in_electron_masses": {"300 K": [0.49, 0.53, 0.66, 0.86], "600 K": [0.63, 0.64, 0.7, 0.88], "900 K": [0.72, 0.72, 0.76, 0.92]}, "seebeck_mass_in_electron_masses": {"300 K": [0.53, 0.59, 0.88, 1.2], "600 K": [0.81, 0.83, 0.95, 1.2], "900 K": [0.97, 0.97, 1.0, 1.2]}, "highest_power_factor_over_relaxation_time_1e10_W_per_m_K2_s": {"300 K": 5.5, "600 K": 18, "900 K": 33}, "doping_at_that_power_factor_per_cm3": {"300 K": 2e+20, "600 K": 4e+20, "900 K": 6e+20}, "seebeck_coefficient_at_that_power_factor_microvolt_per_K": {"300 K": 86, "600 K": 113, "900 K": 128}, "with_a_coefficient_of_at_least_100_microvolt_per_K": {"highest_power_factor_over_relaxation_time_1e10_W_per_m_K2_s": {"300 K": 5.4}, "doping_at_that_power_factor_per_cm3": {"300 K": 1e+20}, "seebeck_coefficient_at_that_power_factor_microvolt_per_K": {"300 K": 100}}, "gap_of_these_bands_eV": 1.6}, "ground_state": {"method": "r²SCAN+rVV10", "program": "dft", "energy_above_hull_meV_per_atom": 35, "magnetic_order": "none"}, "notes_on_the_results": {"notes": ["The bands are r²SCAN's, corrected by a fit to HSE06's own levels at 38 k-points. Near the edges the fit misses a point that is left out of it by about 1 meV, on average.", "The bands have a gap of 1.60 eV, against a gap of 1.18 eV in r²SCAN with spin–orbit coupling.", "Within 0.3 eV of their top, the valence bands have maxima at Γ (one valley) and at Γ (one valley, 0.10 eV lower).", "The undoped values hang on the gap, and the coefficient above all on the assumption that electrons and holes have the same relaxation time. At 900 K they hold only for a perfect crystal, since a real one's defects can outnumber so few carriers. At 900 K the coefficient can be tens of μV/K off, since the sums count no state over 18 kT from the Fermi level. At 300 and 600 K the gap is too wide for the sums to give them.", "The highest power factor is sought among the dopings of 10¹⁷ to 10²¹ per cm³ that give the coefficient the carriers' own sign, and leave the Fermi level within 0.5 eV of the gap. At 300 K its coefficient is under 100 μV/K in size, so the carriers' own conduction of heat would leave a poor thermoelectric."]}, "run_times": {"this_property": ["r²SCAN single point, 2 runs (8 atoms): 11 s (45 k-points) and 23 s (180 k-points) on 4 vCPUs (AMD EPYC).", "r²SCAN single point with band energies, 2 runs (8 atoms, 45 k-points): 10 s (bands at 5 k-points) and 28 s (bands at 106 k-points) on 4 vCPUs (AMD EPYC).", "r²SCAN+SOC single point with band energies, 6 runs (8 atoms, 45 k-points): from 10 s (bands at 8 k-points) to 41 s (bands at 93 k-points) on 16 vCPUs (AMD EPYC), summing to 2.3 min.", "Gaussian-process model of a hybrid's correction to the bands, 3 runs: 1 to 2 s each on 4 vCPUs (Intel Xeon), summing to 4 s.", "HSE06+SOC single point with band energies, 2 runs (8 atoms, 16 k-points, light settings): 2.5 min (bands at 12 k-points) and 2.9 min (bands at 18 k-points) on 16 vCPUs (AMD EPYC).", "BoltzTraP2, band interpolation and Boltzmann transport (8 atoms, 8 bands, 234 irreducible k-points): 14 s on 4 vCPUs (Intel Xeon).", "BoltzTraP2, band interpolation and search for valleys (8 atoms, 8 bands, 234 irreducible k-points): 12 s on 4 vCPUs (Intel Xeon).", "Together these used 2.2 vCPU-hours."]}}